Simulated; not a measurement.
{"formula": "Ca2Ag2In", "space_group": "P4/mbm", "property": "Bader charges", "method": {"name": "r²SCAN, with Bader's analysis of the density", "program": "our DFT code", "known_error": "In our tests on over 100 crystals, our DFT code's and VASP's mean charges of an element differed by 0.01 e in the median, and by about 0.3 e at most, in perchlorates, where our DFT code's match a calculation with all the electrons."}, "notes": ["A Bader charge is not an oxidation state: in a salt it's usually smaller, and in an alloy it also counts how the atoms share the space.", "Our own script averages the atoms' charges, and gives any maximum of the density on a bond between two like atoms of a non-metal or metalloid to those atoms.", "Electrons between the atoms, as in an electride, count as an atom's unless the density has a maximum there."], "caution": "The crystal's structure or ground state is in some doubt; see the notes after the results.", "values": {"mean_charges_e": {"Ca": 1.37, "Ag": -1.04, "In": -0.66}, "mean_basin_volumes_Å3": {"Ca": 14.8, "Ag": 30.3, "In": 35.4}}, "structure": {"cell": {"a": 7.849, "c": 4.077}, "sites": [["Ca", "4g", 0.178, 0.678, 0], ["Ag", "4h", 0.3756, 0.8756, 0.5], ["In", "2b", 0, 0, 0.5]], "relaxed_in": "r²SCAN", "starting_structure": "a calculated one from the Alexandria database"}, "ground_state": {"method": "r²SCAN", "program": "our DFT code", "energy_above_hull_meV_per_atom": 38, "magnetic_order": "none"}, "notes_on_the_results": {"notes": ["The remaining notes are on the crystal's structure and ground state.", "The crystal lies 38 meV per atom above another structure of this formula, one built by analogy with a form of LiCa₂Ag₂, in space group C2/c."]}, "run_times": {"this_property": ["Our DFT code, r²SCAN single point with Bader charges (10 atoms, 350 k-points): 27 s on 4 vCPUs (AMD EPYC)."]}}